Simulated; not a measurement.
{"formula": "Ba3B2N4", "space_group": "P2_12_12_1", "property": "electric field gradients and quadrupole couplings", "method": {"name": "r²SCAN", "program": "dft", "known_error": "In our tests on 74 crystals, 83 quadrupole couplings of various elements lay typically 10% from the measured ones, and within 25% four times in five, though small ones can be far off."}, "notes": ["The gradients are for atoms at rest. Vzz is the tensor's principal value of largest size. A coupling is the size of eQVzz/h, for the isotope's tabulated quadrupole moment Q (Stone, IAEA, INDC(NDS)-0833, 2021). A site's number counts its element's sites in the structure's order.", "The remaining notes are on the crystal's structure and ground state.", "The gap in r²SCAN is typically 20 to 30% too narrow, by our tests."], "caution": "Some of these results are doubtful; see the notes after them.", "structure": {"cell": {"a": 4.261, "b": 11.063, "c": 14.795}, "sites": [["Ba", "4a", 0.0982, 0.1878, 0.386], ["Ba", "4a", 0.1488, 0.4628, 0.8296], ["Ba", "4a", 0.2263, 0.345, 0.093], ["B", "4a", 0.0952, 0.0002, 0.0209], ["B", "4a", 0.234, 0.1421, 0.7614], ["N", "4a", 0.0678, 0.3995, 0.4954], ["N", "4a", 0.0912, 0.2466, 0.7422], ["N", "4a", 0.148, 0.9662, 0.2839], ["N", "4a", 0.2142, 0.1112, 0.0367]], "relaxed_in": "r²SCAN", "starting_structure": "a measured one from the Crystallography Open Database"}, "values": {"sites": {"Ba1": {"Vzz_1e21_V_per_m2": 8.72, "asymmetry": 0.24, "isotope": "137Ba", "quadrupole_coupling_size_MHz": 49.7, "highest_NQR_line_MHz": 25.1}, "Ba2": {"Vzz_1e21_V_per_m2": 10.4, "asymmetry": 0.35, "isotope": "137Ba", "quadrupole_coupling_size_MHz": 59.2, "highest_NQR_line_MHz": 30.2}, "Ba3": {"Vzz_1e21_V_per_m2": -11.4, "asymmetry": 0.4, "isotope": "137Ba", "quadrupole_coupling_size_MHz": 65.0, "highest_NQR_line_MHz": 33.4}, "B1": {"Vzz_1e21_V_per_m2": -3.37, "asymmetry": 0.01, "Vzz_axis": "towards a neighbouring N", "isotope": "11B", "quadrupole_coupling_size_MHz": 3.31, "highest_NQR_line_MHz": 1.66}, "B2": {"Vzz_1e21_V_per_m2": -3.38, "asymmetry": 0.01, "Vzz_axis": "towards a neighbouring N", "isotope": "11B", "quadrupole_coupling_size_MHz": 3.31, "highest_NQR_line_MHz": 1.66}, "N1": {"Vzz_1e21_V_per_m2": -2.12, "asymmetry": 0.78, "isotope": "14N", "quadrupole_coupling_size_MHz": 1.05, "highest_NQR_line_MHz": 0.993}, "N2": {"Vzz_1e21_V_per_m2": 2.2, "asymmetry": 0.88, "isotope": "14N", "quadrupole_coupling_size_MHz": 1.09, "highest_NQR_line_MHz": 1.06}, "N3": {"Vzz_1e21_V_per_m2": 1.79, "asymmetry": 0.25, "isotope": "14N", "quadrupole_coupling_size_MHz": 0.885, "highest_NQR_line_MHz": 0.719}, "N4": {"Vzz_1e21_V_per_m2": 1.44, "asymmetry": 0.93, "isotope": "14N", "quadrupole_coupling_size_MHz": 0.713, "highest_NQR_line_MHz": 0.701}}}, "ground_state": {"method": "r²SCAN", "program": "dft", "energy_above_hull_meV_per_atom": 0, "magnetic_order": "none"}, "notes_on_the_results": {"notes": ["By Löwdin's projections, B1's p orbital along the axis of Vzz holds 0.81 electrons, and the two across it 0.70 each on average; B2's p orbital along the axis of Vzz holds 0.81 electrons, and the two across it 0.70 each on average. These counts move charge from anions to cations, so they compare only between sites with like neighbours, and to about 0.03 electron. In our tests an imbalance of under 0.2 electron followed the gradient poorly.", "Where the asymmetry is near 1, Vzz's sign and axis say little."]}, "run_times": {"this_property": ["r²SCAN single point with electric field gradients (36 atoms, 60 k-points): 22 s on 16 vCPUs (AMD EPYC).", "r²SCAN single point (36 atoms, 60 k-points): 29 s on 16 vCPUs (AMD EPYC).", "Together these used 14 vCPU-minutes."]}}